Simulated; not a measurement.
{"formula": "Cs2Li2ZrTe4", "space_group": "C222", "property": "electric field gradients and quadrupole couplings", "method": {"name": "r²SCAN+rVV10", "program": "dft", "known_error": "In our tests on 74 crystals, 83 quadrupole couplings of various elements lay typically 10% from the measured ones, and within 25% four times in five, though small ones can be far off."}, "notes": ["The gradients are for atoms at rest. Vzz is the tensor's principal value of largest size. A coupling is the size of eQVzz/h, for the isotope's tabulated quadrupole moment Q (Stone, IAEA, INDC(NDS)-0833, 2021). A site's number counts its element's sites in the structure's order.", "Spin–orbit coupling is left out, which can move the gradients at and beside Te. In our tests it moved some heavy elements' by next to nothing, and Bi's in Bi₂Se₃ by over half.", "The remaining notes are on the crystal's structure and ground state.", "The gap in r²SCAN+rVV10 is typically 20 to 30% too narrow, by our tests."], "values": {"sites": {"Cs": {"Vzz_1e21_V_per_m2": -2.67, "asymmetry": 0.71, "isotope": "133Cs", "quadrupole_coupling_size_MHz": 0.221, "highest_NQR_line_MHz": 0.045}, "Li1": {"Vzz_1e21_V_per_m2": 0.045, "asymmetry": 0.8, "Vzz_axis": "along b", "isotope": "7Li", "quadrupole_coupling_size_MHz": 0.043, "highest_NQR_line_MHz": 0.024}, "Li2": {"Vzz_1e21_V_per_m2": 0.047, "asymmetry": 0.78, "Vzz_axis": "along b", "isotope": "7Li", "quadrupole_coupling_size_MHz": 0.046, "highest_NQR_line_MHz": 0.025}, "Zr": {"Vzz_1e21_V_per_m2": 0.69, "asymmetry": 0.15, "isotope": "91Zr", "quadrupole_coupling_size_MHz": 2.93, "highest_NQR_line_MHz": 0.876}, "Te": {"Vzz_1e21_V_per_m2": 4.93, "asymmetry": 0.68}}}, "structure": {"cell": {"a": 6.704, "b": 14.946, "c": 6.697}, "sites": [["Cs", "4k", 0.25, 0.25, 0.2623], ["Li", "2a", 0, 0, 0], ["Li", "2c", 0.5, 0, 0.5], ["Zr", "2b", 0, 0.5, 0], ["Te", "8l", 0.2404, 0.398, 0.761]], "relaxed_in": "r²SCAN+rVV10", "starting_structure": "a calculated one, made by putting other elements into a structure from the Materials Project or the Crystallography Open Database and relaxing it with the learned potential PET-OMat"}, "ground_state": {"method": "r²SCAN+rVV10", "program": "dft", "energy_above_hull_meV_per_atom": 0, "magnetic_order": "none"}, "run_times": {"this_property": ["r²SCAN+rVV10 single point with electric field gradients (9 atoms, 120 k-points): 37 s on 4 vCPUs (Intel Xeon)."]}}